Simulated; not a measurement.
{"formula": "Ti3Mn3SiAs2", "space_group": "P-62m", "property": "relaxed structure and formation energy", "method": {"name": "r²SCAN", "program": "dft", "known_error": "On magnetic metals in our tests, it missed measured formation enthalpies by 0.08 eV per atom and volumes by 2% on average. Its competing phases and elements may have used one too. Put on one zero, their energies agreed within 0.13 meV per atom in nine of ten, but about one magnetic run in fifty ended in another state."}, "notes": ["A learned potential took the relaxation's first steps, and DFT finished it. No distortion of lower symmetry was looked for, except any that an order of spins or orbitals brings, so the crystal may be unstable against one.", "The hull is built from a list of measured and predicted phases of these elements, in the same method. Most of those were relaxed by a learned potential and then loosely by DFT, which in a few left the potential's cell as it was.", "In our tests the cohesive energies of 22 transition metals missed by 0.4 eV per atom on average, and a compound carries its elements' errors in proportion.", "The states at the Fermi level are averaged over about 0.1 eV.", "Our list of phases has no other structure of this formula, so none was compared.", "r²SCAN can give a metal moments that are too large, or that the real one lacks, and can choose the wrong order.", "r²SCAN's large moments on Mn made several metals' volumes over 5% too large in our tests."], "values": {"formation_energy_eV_per_atom": -0.753, "energy_above_hull_meV_per_atom": 0, "cohesive_energy_eV_per_atom": 4.55, "band_gap_eV": 0.0, "states_at_fermi_level_per_eV_per_atom": 0.46, "unenhanced_sommerfeld_coefficient_mJ_per_K2_per_mol_of_atoms": 1.09, "density_g_per_cm3": 6.11, "volume_Å3_per_atom": 14.69, "magnetic_order": "ferrimagnetic", "kind_of_order_is_decided_in_this_method": true, "net_moment_μB_per_formula_unit": 7.67, "dimensions_of_bonding": 3, "is_polar": false, "nearest_neighbours_Å": {"Mn–Si": 2.41, "Mn–As": 2.5, "Ti–As": 2.67}, "neighbours": {"Ti": "4 As at 2.67 Å, 1 Si at 2.68 Å, 6 Mn (2 at 2.87 and 4 at 2.95 Å) and 4 Ti at 3.38 Å", "Mn": "2 Si at 2.41 Å, 2 As at 2.50 Å, 2 Mn at 2.74 Å and 6 Ti (2 at 2.87 and 4 at 2.95 Å)", "Si": "6 Mn at 2.41 Å and 3 Ti at 2.68 Å", "As": "3 Mn at 2.50 Å and 6 Ti at 2.67 Å [AsMn₃Ti₆ tricapped trigonal prism]"}, "shortest_distances_of_other_pairs_Å": {"Si–Si": 3.63}, "lowest_mixture_of_other_formulas": [{"formula": "TiMnAs", "space_group": "Pnma", "share_of_atoms": 0.667, "formation_energy_eV_per_atom": -0.76, "structure_is_by_analogy": true}, {"formula": "TiMnSi", "space_group": "P-62m", "share_of_atoms": 0.333, "formation_energy_eV_per_atom": -0.667, "structure_is_by_analogy": true}], "energy_above_that_mixture_meV_per_atom": -24}, "structure": {"cell": {"a": 6.48, "c": 3.635}, "sites": [["Ti", "3f", 0.4128, 0, 0], ["Mn", "3g", 0.7556, 0, 0.5], ["Si", "1a", 0, 0, 0], ["As", "2d", "1/3", "2/3", 0.5]], "relaxed_in": "r²SCAN", "before_relaxation": {"source": "a guess, made by putting other elements into another crystal's structure, and relaxing or resizing it with learned potentials", "space_group": "P-62m", "cell": {"a": 6.523, "c": 3.564}, "sites": [["Ti", "3f", 0.4085, 0, 0], ["Mn", "3g", 0.7553, 0, 0.5], ["Si", "1a", 0, 0, 0], ["As", "2d", "1/3", "2/3", 0.5]]}}, "notes_on_the_results": {"notes": ["Through its 4 As, Ti shares edges with 6 Ti, and corners with 8 Ti (Ti–As–Ti 137°). That count leaves out Mn and Si.", "The formation energy is relative to ω-Ti (lower in r²SCAN than its usual form), antiferromagnetic δ-Mn (lower in r²SCAN than its usual form), diamond Si and black As (not its usual form).", "The relaxed crystal is itself among the listed phases, one built by analogy with a form of Ti₃Mn₃Ge₂Si."]}, "run_times": {"relaxation_and_ground_state": ["The learned potential PET-OMat, first guess at the structure, which DFT may not use (9 atoms): 12 s on 4 vCPUs (AMD EPYC).", "r²SCAN single point, 2 runs (9 atoms, spin-polarised): 31 s (112 k-points) and 98 s (396 k-points, light settings) on 4 vCPUs (AMD EPYC).", "r²SCAN relaxation, 5 runs (spin-polarised): from 20 s (9 atoms, 396 k-points, 7 steps) to 95 s (36 atoms, 108 k-points, 6 steps) on 16 vCPUs (AMD EPYC), summing to 4.2 min.", "r²SCAN single point, 6 runs (spin-polarised): from 23 s (9 atoms, 396 k-points, light settings) to 71 s (9 atoms, 896 k-points) on 4 vCPUs (AMD EPYC), summing to 4.6 min.", "r²SCAN single point, 10 runs (spin-polarised): from 18 s (18 atoms, 6×6×6 k-mesh, light settings) to 97 s (36 atoms, 256 k-points) on 16 vCPUs (AMD EPYC), summing to 6.3 min.", "r²SCAN single point with band energies (9 atoms, 1,024 k-points, bands at 148 k-points, spin-polarised): 30 s on 16 vCPUs (AMD EPYC).", "Together these used 3.4 vCPU-hours."]}}